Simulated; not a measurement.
{"formula": "ZnSnSbAs", "space_group": "Cc", "property": "electronic permittivity and Born charges", "method": {"name": "HSE06 perturbation theory, with the ions held, on the structure from r²SCAN+rVV10", "program": "dft", "known_error": "In our tests of HSE06 on 19 crystals without moments, the electronic permittivity was typically 2% from the measured one, and at worst 35% too low."}, "notes": ["The structure's stability wasn't tested in HSE06.", "The remaining notes are on the crystal's structure and ground state.", "The ground state's two gaps alone don't show whether spin–orbit coupling has inverted the bands.", "With spin–orbit coupling a gap in r²SCAN+rVV10 is usually too narrow, unless the bands are inverted, so it needn't be nearer the real one than the gap without."], "caution": "Some of these results are doubtful; see the notes after them.", "values": {"electronic_permittivity": null, "refractive_index": null, "principal_refractive_indices": null, "birefringence": null, "reflectance_below_the_gap": null, "electronic_polarisability_Å3_per_formula_unit": null, "electronic_permittivity_tensor": null, "born_charges_e": null}, "structure": {"cell": {"a": 8.575, "b": 8.574, "c": 7.418, "beta": 125.18}, "sites": [["Zn", "4a", 0, 0.1393, 0], ["Sn", "4a", 0.025, 0.3851, 0.5], ["Sb", "4a", 0.1249, 0.1114, 0.7507], ["As", "4a", 0.1498, 0.3632, 0.2494]], "relaxed_in": "r²SCAN+rVV10", "starting_structure": "a calculated one from the Open Quantum Materials Database"}, "ground_state": {"method": "r²SCAN+rVV10", "program": "dft", "energy_above_hull_meV_per_atom": 12, "magnetic_order": "none"}, "notes_on_the_results": {"notes": ["The numbers that follow are only as calculated, and are too unsure to count as results. The response to a field didn't converge with the k-points of our usual mesh, and no finer one was run.", "Electronic permittivity ε∞, with the ions held: 12.32 along b, and from 11.46 to 13.42 in the plane of a and c, with a mean of 12.40. Well below the gap and above the vibrations, the mean gives a refractive index of 3.521, and the birefringence is 0.277.", "Born charges in e, as means over directions: Zn +1.85, Sn +2.00, Sb −1.60 (principal values −2.27, −1.51 and −1.03), As −2.24 (principal values −2.63, −2.13 and −1.97).", "Where the gap without exact exchange is narrow or closed, as it is here, HSE06's electronic permittivity can be far off.", "Spin–orbit coupling more than halves the gap in r²SCAN+rVV10, so these values, which leave it out, may be far off.", "The remaining notes are on the crystal's structure and ground state.", "In r²SCAN+rVV10, a gap as narrow as this crystal's is often half the real one, or less."]}, "run_times": {"this_property": ["HSE06 single point (8 atoms, 36 k-points): 17 s on 16 vCPUs (AMD EPYC).", "HSE06 DFPT permittivity and Born charges with their ground state (8 atoms, 36 k-points): 15 min on 16 vCPUs (AMD EPYC).", "Together these used 4.2 vCPU-hours."]}}